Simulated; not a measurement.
{"conductor": "W (bcc)", "space_group": "Im-3m (229)", "shape": "a free-standing wire along [100]", "atoms_in_the_bare_cut's_repeat": "W45", "nominal_diameter_nm_at_r²SCAN's_lattice": 1.7, "series": ["The wires of W (bcc) along [100]"], "about": "The ballistic conductance counts the channels that are open along the current, with the atoms at rest. It's the most that this perfect periodic structure could pass, with ideal contacts, and isn't a resistivity: a real line conducts far less once it's longer than a mean free path, and roughness can scatter its surface's states most.", "method": "Plane-wave PAW DFT in VASP, in r²SCAN, PBEsol and RPBE, at 450 eV, with the datasets W_sv, about 11 Å of vacuum and no dipole correction. The structure is r²SCAN's, and in PBEsol and RPBE it's scaled evenly to that method's own bulk volume, without being relaxed again. The self-consistent run, which gives the work function, has a Gaussian smearing of 0.06 eV, and k-points that span 60 Å or more. In its fixed potential we took the bands and their slopes at 60 k-points in r²SCAN, on a mesh that is 3 times as fine near the Fermi level. Our own script then continued each level linearly across its cell of that mesh, found the chemical potential at 300 K, and averaged the number of open channels over the electrons' energies. The bulk's values are calculated likewise, along the same direction. The nominal diameter and cross-section are those of a cylinder that holds the conductor's atoms at the bulk's mean volume for an atom. The excess energy is at 0 K, over as much of the bulk crystal as its atoms make. 1 fΩ m² is 10⁻¹⁵ Ω m², and one quantum is 77.5 µS.", "structure_found_by": "Of the round cuts of about this diameter through the crystal, we took the one that breaks the fewest bonds for its girth, by a count of bonds and not by DFT. It keeps r²SCAN's bulk lattice along its axis, in the shortest repeat. PBEsol relaxed all its atoms, both as cut and from a shaken start with no symmetry. The shaken one ended no lower, to within 12 meV, so r²SCAN then relaxed the other. Longer repeats and other packings weren't searched, so it needn't be the lowest form, and a real wire might reconstruct or break up. r²SCAN's relaxation has 0.1 eV of smearing, and k-points that span 40 Å or more. With those it also tried a start with parallel moments and one with mixed signs. No moment of 0.1 μB stayed that lowers the cell by 3 meV, so the final runs start with no spin.", "tests": "Our sums gave free electrons' exact conductance within 1% in one, two and three dimensions, but they can miscount at a node or a small gap, usually upwards, unless the mesh there is very fine. Several metals' bulk conductances are within about 1% of those that a second code, our DFT code, gave by another method, and CoSi's and CuAl2's within 3%. A finer mesh moved most tested bulks' by at most about 1%. In six wires, of Cu, Ru, Mo, NiAl, CoSi and NbAs, a cutoff of 600 eV, 5 Å more vacuum or denser k-points in the self-consistent run moved r²SCAN's conductance by at most 1.3%, its excess energy by 0.2% and its work function by 0.09 eV (2%). Two other settings matter more. ", "lab_check": "The conductance hasn't been checked against measurements. The work functions missed our check, on 24 clean faces of ten elements, in films of 1.5 nm or more, against Derry, Kern and Worth's recommended values (as arXiv:1902.07811 quotes them). On average r²SCAN's were 0.28 eV (5.9%) off, PBEsol's 0.20 eV (4.2%) and RPBE's 0.41 eV (8.7%), mostly too low, where our mark was 5%. Their changes between faces were 38 to 43% off, against a mark of 35%, though about 89% had the right sign.", "results": {"r²SCAN": {"ballistic_conductance_along": {"[100]": {"in_quanta_of_2e2_over_h": 25.8, "per_area_of_the_cross_section_per_fOhm_m2": 0.882, "the_bulk's_per_fOhm_m2": 0.875, "over_the_bulk's": 1.01, "quanta_with_the_chemical_potential_shifted_by_eV": {"-0.2": 21.8, "-0.1": 21.6, "+0.1": 26.8, "+0.2": 25.1}, "conductivity_over_the_bulk's_if_all_states_had_one_lifetime": 0.559}}, "density_of_states_at_the_chemical_potential_per_eV_and_atom_of_the_conductor": 0.699, "the_bulk's_density_of_states": 0.37, "work_function_eV": 4.28, "excess_energy_eV_per_atom": 0.918, "excess_energy_per_nominal_surface_J_m2": 3.91}, "PBEsol": {"lengths_scaled_by": 0.9949, "ballistic_conductance_along": {"[100]": {"in_quanta_of_2e2_over_h": 27.5, "per_area_of_the_cross_section_per_fOhm_m2": 0.951, "the_bulk's_per_fOhm_m2": 0.989, "over_the_bulk's": 0.961, "quanta_with_the_chemical_potential_shifted_by_eV": {"-0.2": 22.0, "-0.1": 23.7, "+0.1": 28.1, "+0.2": 26.5}, "conductivity_over_the_bulk's_if_all_states_had_one_lifetime": 0.522}}, "density_of_states_at_the_chemical_potential_per_eV_and_atom_of_the_conductor": 0.8, "the_bulk's_density_of_states": 0.442, "work_function_eV": 4.38, "excess_energy_eV_per_atom": 0.921, "excess_energy_per_nominal_surface_J_m2": 3.96}, "RPBE": {"lengths_scaled_by": 1.008, "ballistic_conductance_along": {"[100]": {"in_quanta_of_2e2_over_h": 26.5, "per_area_of_the_cross_section_per_fOhm_m2": 0.893, "the_bulk's_per_fOhm_m2": 0.901, "over_the_bulk's": 0.991, "quanta_with_the_chemical_potential_shifted_by_eV": {"-0.2": 22.1, "-0.1": 22.4, "+0.1": 27.1, "+0.2": 25.1}, "conductivity_over_the_bulk's_if_all_states_had_one_lifetime": 0.537}}, "density_of_states_at_the_chemical_potential_per_eV_and_atom_of_the_conductor": 0.813, "the_bulk's_density_of_states": 0.428, "work_function_eV": 4.14, "excess_energy_eV_per_atom": 0.819, "excess_energy_per_nominal_surface_J_m2": 3.43}}, "agreement_on_the_conductance_per_area": {"[100]": {"range_across_methods_as_percent_of_their_mean": 8, "it_is": "within 3% of the bulk's in at least one method"}}, "inside_the_wire": {"about": "In r²SCAN. The shares of the conductance along [100] weigh each state by its projections on the atoms' spheres, which favour d orbitals.", "a_bond_joins_atoms_of_the_ideal_cut_within_A": 3.3, "percent_of_the_bulk's_bonds_lost": 16, "mean_change_in_a_bond's_length_percent": -1.2, "widest_distance_across_between_nuclei_A": 15.7, "percent_of_atoms_that_lost_a_bond": 53, "percent_of_the_conductance_on_those": 70}, "structure_in_r²SCAN": {"repeat_A": [[3.1728, 0.0, 0.0]], "currents'_directions": {"[100]": [1.0, 0.0, 0.0]}, "atoms_A": [["W", 0.0, 6.8, 11.778], ["W", 1.586, 9.025, 11.778], ["W", 1.586, 6.8, 14.003], ["W", 1.586, 6.8, 9.553], ["W", 1.586, 4.575, 11.778], ["W", 0.0, 9.03, 14.008], ["W", 0.0, 9.03, 9.548], ["W", 0.0, 4.57, 14.008], ["W", 0.0, 4.57, 9.548], ["W", 0.0, 11.28, 11.778], ["W", 0.0, 2.32, 11.778], ["W", 0.0, 6.8, 16.258], ["W", 0.0, 6.8, 7.298], ["W", 1.586, 11.251, 9.562], ["W", 1.586, 2.349, 13.994], ["W", 1.586, 11.251, 13.994], ["W", 1.586, 9.016, 16.229], ["W", 1.586, 9.016, 7.327], ["W", 1.586, 4.584, 16.229], ["W", 1.586, 4.584, 7.327], ["W", 1.586, 2.349, 9.562], ["W", 0.0, 11.275, 16.253], ["W", 0.0, 11.275, 7.303], ["W", 0.0, 2.325, 16.253], ["W", 0.0, 2.325, 7.303], ["W", 1.586, 13.422, 11.778], ["W", 1.586, 0.178, 11.778], ["W", 1.586, 6.8, 18.4], ["W", 1.586, 6.8, 5.156], ["W", 0.0, 13.465, 9.521], ["W", 0.0, 0.135, 14.035], ["W", 0.0, 13.465, 14.035], ["W", 0.0, 9.057, 18.443], ["W", 0.0, 4.543, 5.113], ["W", 0.0, 0.135, 9.521], ["W", 0.0, 9.057, 5.113], ["W", 0.0, 4.543, 18.443], ["W", 1.586, 13.377, 7.49], ["W", 1.586, 13.377, 16.066], ["W", 1.586, 0.223, 16.066], ["W", 1.586, 11.088, 18.355], ["W", 1.586, 11.088, 5.201], ["W", 1.586, 2.512, 18.355], ["W", 1.586, 2.512, 5.201], ["W", 1.586, 0.223, 7.49]]}, "run_times": ["r²SCAN relaxation of a bulk crystal, in VASP, 2 runs (1 atoms): 13 to 32 s each on 16 vCPUs (AMD EPYC, Intel Xeon).", "r²SCAN bands of a bulk crystal, in VASP (1 atoms): 272 s on 16 vCPUs (AMD EPYC).", "PBEsol relaxation of a bulk crystal, in VASP, 2 runs (1 atoms): 5 to 12 s each on 16 vCPUs (AMD EPYC).", "PBEsol bands of a bulk crystal, in VASP (1 atoms): 67 s on 16 vCPUs (Intel Xeon).", "RPBE relaxation of a bulk crystal, in VASP, 2 runs (1 atoms): 11 to 16 s each on 16 vCPUs (AMD EPYC, Intel Xeon).", "RPBE bands of a bulk crystal, in VASP (1 atoms): 48 s on 16 vCPUs (Intel Xeon).", "PBEsol relaxation of a wire, in VASP, 2 runs (45 atoms): 3,438 to 3,845 s each on 32 vCPUs (AMD EPYC).", "r²SCAN relaxation of a wire, in VASP (45 atoms): 3,869 s on 32 vCPUs (AMD EPYC).", "r²SCAN single point of a wire, in VASP, 2 runs (45 atoms): 4,724 to 5,359 s each on 32 vCPUs (AMD EPYC, Intel Xeon).", "r²SCAN bands of a wire, in VASP (45 atoms): 12,655 s on 32 vCPUs (AMD EPYC).", "r²SCAN single point of a bulk crystal, in VASP (1 atoms): 45 s on 16 vCPUs (Intel Xeon).", "PBEsol bands of a wire, in VASP (45 atoms): 7,524 s on 32 vCPUs (AMD EPYC).", "PBEsol single point of a bulk crystal, in VASP (1 atoms): 21 s on 16 vCPUs (AMD EPYC).", "RPBE bands of a wire, in VASP (45 atoms): 14,643 s on 32 vCPUs (Intel Xeon).", "RPBE single point of a bulk crystal, in VASP (1 atoms): 20 s on 16 vCPUs (AMD EPYC)."]}